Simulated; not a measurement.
{"formula": "CrPTeS3", "space_group": "C2/m", "property": "effective masses", "method": {"name": "r²SCAN+rVV10 without spin–orbit coupling or phonons, as the bare bands' conductivity masses, averaged over each edge's carriers at 300 K", "program": "The DFT code and BoltzTraP2 26.3.1", "known_error": "We have no test on magnets, whose masses depend strongly on the functional."}, "notes": ["The layers lie in the ab plane.", "A carrier's mass is the harmonic mean over directions.", "The distance to the next band is the least at one k-point, among the states within 0.1 eV of the edge.", "Spin–orbit coupling on its heavy atoms can change the masses markedly.", "The moments are held in their order, which a real crystal may have lost at 300 K. Another order, even of nearly the same energy, can halve or double a heavy mass.", "The remaining notes are on the crystal's structure and ground state.", "Without a U, the gap in r²SCAN+rVV10 of a compound with moments on an open d shell can be several times too narrow.", "r²SCAN+rVV10 can choose the wrong magnetic order, or give one to a crystal that really has none."], "values": {"electron_mass_mₑ": 0.72, "electron_masses_by_direction_mₑ": {"along a": 0.39, "along b": 0.71, "along c": 6.2}, "electron_mass_within_layers_mₑ": 0.5, "electron_density_of_states_mass_mₑ": 1.3, "effective_density_of_conduction_states_at_300_K_per_cm3": 3.8e+19, "distance_to_the_next_conduction_band_of_its_spin_eV": 0.21, "hole_mass_mₑ": 0.92, "hole_masses_by_direction_mₑ": {"at 21° from the normal to the ab plane": 0.58, "at 7° from [10−1]": 0.99, "along b": 1.9}, "hole_mass_within_layers_mₑ": 1.2, "hole_density_of_states_mass_mₑ": 0.97, "effective_density_of_valence_states_at_300_K_per_cm3": 2.4e+19, "distance_to_the_next_valence_band_of_its_spin_eV": 0.13}, "structure": {"cell": {"a": 11.77, "b": 7.607, "c": 6.243, "beta": 90.88}, "sites": [["Cr", "4g", 0, 0.2287, 0], ["P", "4i", 0.1939, 0, 0.1565], ["Te", "4i", 0.4033, 0, 0.222], ["S", "4i", 0.1222, 0, 0.8485], ["S", "8j", 0.1356, 0.2253, 0.2884]], "relaxed_in": "r²SCAN+rVV10", "starting_structure": "a calculated one from the Open Quantum Materials Database"}, "ground_state": {"method": "r²SCAN+rVV10", "program": "dft", "energy_above_hull_meV_per_atom": 70, "magnetic_order": "antiferromagnetic"}, "notes_on_the_results": {"notes": ["The magnetic cell is twice as large as the crystal's primitive cell. That folds the bands, so the next band can be the same one, brought from another wavevector."]}, "run_times": {"this_property": ["r²SCAN+rVV10 single point with band energies, 6 runs (24 atoms, 108 k-points, spin-polarised): from 46 s (bands at 51 k-points) to 2.6 min (bands at 320 k-points) on 16 vCPUs (AMD EPYC), summing to 11 min.", "BoltzTraP2, band interpolation and Boltzmann transport (24 atoms, 14 bands, 711 irreducible k-points): 40 s on 4 vCPUs (AMD EPYC).", "Together these used 2.9 vCPU-hours."]}}